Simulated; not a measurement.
{"formula": "C14H18BrF2NO3", "space_group": "P2_1", "property": "relaxed structure and formation energy", "method": {"name": "r²SCAN+rVV10", "program": "dft", "known_error": "On molecular and organic crystals with hydrogen in our tests, none with a Hubbard U, it put 14 formation energies 0.1 eV per atom below their measured enthalpies, and made volumes 5% too small, on average. Its competing phases and elements may have used any of our builds. Put on one zero, their energies agreed within 0.13 meV per atom in nine of ten, but about one magnetic run in fifty ended in another state."}, "notes": ["The hull is built from a list of measured and predicted phases of these elements, in the same method. Most of those were relaxed by a learned potential and then loosely by DFT, which in a few left the potential's cell as it was.", "The formation energy leaves out zero-point energy, which matters with so much hydrogen, and in our tests those of compounds rich in N–H bonds lay 0.06 to 0.19 eV per atom below their measured enthalpies.", "The cohesive energy is relative to free atoms, and not to free molecules.", "An organic compound can lie far above the hull and still keep, since its bonds change only over high barriers.", "The groups are judged by their atoms' distances, and leave out bonds to metals.", "A label such as C1 counts that element's sites, in the structure's order.", "The formation energy is relative to graphite, H₂ molecules, O₂ molecules, N₂ molecules, solid Br₂ and F₂ molecules.", "Our list of phases has no other structure of this formula, so none was compared.", "In a crystal of molecules, the gap in r²SCAN+rVV10 was typically 35 to 45% narrower than by G₀W₀ in our tests."], "structure": {"cell": {"a": 5.047, "b": 9.771, "c": 15.426, "beta": 95.67}, "sites": [["C", "2a", 0.0184, 0, 0.1106], ["C", "2a", 0.0259, 0.3605, 0.8848], ["C", "2a", 0.0254, 0.3563, 0.4284], ["C", "2a", 0.1287, 0.8484, 0.492], ["C", "2a", 0.1317, 0.8913, 0.7249], ["C", "2a", 0.0954, 0.5901, 0.835], ["C", "2a", 0.1833, 0.3062, 0.8238], ["C", "2a", 0.1782, 0.2244, 0.4172], ["C", "2a", 0.1994, 0.4839, 0.4338], ["C", "2a", 0.2589, 0.5386, 0.7752], ["C", "2a", 0.3011, 0.3986, 0.77], ["C", "2a", 0.3592, 0.9514, 0.8673], ["C", "2a", 0.4141, 0.104, 0.8699], ["C", "2a", 0.4366, 0.3755, 0.0716], ["H", "2a", 0.0092, 0.334, 0.5664], ["H", "2a", 0.0395, 0.1391, 0.4056], ["H", "2a", 0.0538, 0.6985, 0.839], ["H", "2a", 0.0725, 0.5742, 0.4249], ["H", "2a", 0.1596, 0.9349, 0.8869], ["H", "2a", 0.2398, 0.9427, 0.485], ["H", "2a", 0.2685, 0.7632, 0.498], ["H", "2a", 0.236, 0.3937, 0.0898], ["H", "2a", 0.3018, 0.2314, 0.3633], ["H", "2a", 0.306, 0.2032, 0.477], ["H", "2a", 0.3076, 0.4892, 0.4987], ["H", "2a", 0.3425, 0.4847, 0.3856], ["H", "2a", 0.3524, 0.608, 0.7327], ["H", "2a", 0.4186, 0.1432, 0.9364], ["H", "2a", 0.3959, 0.6262, 0.156], ["H", "2a", 0.4472, 0.4093, 0.0047], ["H", "2a", 0.4743, 0.2656, 0.0752], ["H", "2a", 0.5352, 0.9012, 0.7525], ["O", "2a", 0.0931, 0.3962, 0.2516], ["O", "2a", 0.1895, 0.8698, 0.6427], ["O", "2a", 0.2006, 0.1689, 0.8156], ["N", "2a", 0.3583, 0.9008, 0.7788], ["Br", "2a", 0.4807, 0.8282, 0.3126], ["F", "2a", 0.0837, 0.7767, 0.0602], ["F", "2a", 0.1744, 0.0457, 0.0511]], "relaxed_in": "r²SCAN+rVV10", "before_relaxation": {"source": "a measured one from the Crystallography Open Database", "space_group": "P2_1", "cell": {"a": 5.111, "b": 10.022, "c": 15.558, "beta": 95.98}, "sites": [["C", "2a", 0.0018, 0, 0.12], ["C", "2a", 0.0296, 0.3642, 0.8778], ["C", "2a", 0.0396, 0.3605, 0.425], ["C", "2a", 0.1119, 0.8509, 0.4956], ["C", "2a", 0.1177, 0.8962, 0.727], ["C", "2a", 0.1189, 0.5808, 0.8255], ["C", "2a", 0.1832, 0.3039, 0.8203], ["C", "2a", 0.1898, 0.2326, 0.4136], ["C", "2a", 0.2126, 0.4856, 0.4318], ["C", "2a", 0.2773, 0.5255, 0.7686], ["C", "2a", 0.3075, 0.3871, 0.7657], ["C", "2a", 0.3434, 0.956, 0.8684], ["C", "2a", 0.3953, 0.1047, 0.8721], ["C", "2a", 0.4526, 0.3819, 0.0713], ["H", "2a", 0.0124, 0.3404, 0.5563], ["H", "2a", 0.0652, 0.159, 0.4014], ["H", "2a", 0.0938, 0.6747, 0.8268], ["H", "2a", 0.1011, 0.5652, 0.4247], ["H", "2a", 0.1659, 0.9391, 0.8878], ["H", "2a", 0.2152, 0.9325, 0.4907], ["H", "2a", 0.2302, 0.7738, 0.5016], ["H", "2a", 0.2769, 0.3988, 0.0887], ["H", "2a", 0.2973, 0.2427, 0.3655], ["H", "2a", 0.3039, 0.2132, 0.4668], ["H", "2a", 0.3156, 0.4879, 0.4885], ["H", "2a", 0.332, 0.4837, 0.3864], ["H", "2a", 0.3657, 0.5811, 0.7315], ["H", "2a", 0.3939, 0.1377, 0.932], ["H", "2a", 0.4309, 0.6247, 0.1475], ["H", "2a", 0.4603, 0.4132, 0.0119], ["H", "2a", 0.4894, 0.2859, 0.0743], ["H", "2a", 0.4929, 0.8859, 0.7608], ["O", "2a", 0.1032, 0.3993, 0.2502], ["O", "2a", 0.1748, 0.8762, 0.6453], ["O", "2a", 0.1883, 0.1682, 0.8158], ["N", "2a", 0.3428, 0.9079, 0.7801], ["Br", "2a", 0.4806, 0.8096, 0.3127], ["F", "2a", 0.0912, 0.7877, 0.0674], ["F", "2a", 0.1556, 0.0518, 0.0628]]}}, "values": {"formation_energy_eV_per_atom": -0.337, "energy_above_hull_meV_per_atom": 236, "cohesive_energy_eV_per_atom": 4.61, "band_gap_eV": 4.46, "gap_is_direct": true, "least_direct_gap_eV": 4.46, "density_g_per_cm3": 1.61, "volume_Å3_per_atom": 9.7, "magnetic_order": "none", "covalent_groups_of_non_metals_per_formula_unit": {"C14H18BrF2NO3": 1}, "dimensions_of_bonding": 0, "is_polar": true, "nearest_neighbours_Å": {"H–N": 1.02, "C–H": 1.08, "C–O": 1.23, "C–F": 1.34, "C–C": 1.38, "C–Br": 1.89}, "neighbours": {"C1 and C2": "1 F at 1.34 Å and 2 C at 1.38 to 1.39 Å", "C3": "1 O at 1.47 Å and 3 C at 1.52 Å", "C4, C8, C9 and C14": "3 H at 1.09 Å and 1 C at 1.52 Å", "C5": "2 O at 1.23 and 1.35 Å and 1 N at 1.35 Å", "C6 and C10": "1 H at 1.08 Å and 2 C at 1.38 to 1.39 Å (C–C–C 119 to 120°)", "C7": "1 O at 1.35 Å and 2 C at 1.39 and 1.40 Å", "C11": "2 C at 1.39 and 1.40 Å (122° apart) and 1 Br at 1.89 Å", "C12": "1 H at 1.09 Å, 1 N at 1.45 Å and 2 C at 1.52 Å", "C13": "2 H at 1.09 and 1.10 Å (110° apart), 1 O at 1.44 Å and 1 C at 1.52 Å (O–C–C 107°)", "H1, H2, H3, H4, H5, H6, H7, H8, H9, H10, H11, H12, H13, H14, H15, H16 and H17": "1 C at 1.08 to 1.10 Å", "H18": "1 N at 1.02 Å, facing 1 O at 1.88 Å (N–H···O 158°)", "O1": "1 C at 1.23 Å", "O2 and O3": "2 C at 1.35 to 1.47 Å (116 to 120° apart)", "N": "1 H at 1.02 Å and 2 C at 1.35 and 1.45 Å (C–N–C 122°)", "Br": "1 C at 1.89 Å", "F1 and F2": "1 C at 1.34 Å"}, "lowest_mixture_of_other_formulas": [{"formula": "C", "share_of_atoms": 0.321}, {"formula": "(H3O)F", "space_group": "Pnma", "share_of_atoms": 0.256, "formation_energy_eV_per_atom": -1.363, "structure_is_from": "the Materials Project"}, {"formula": "CH4", "space_group": "I-43m", "share_of_atoms": 0.192, "formation_energy_eV_per_atom": -0.258, "structure_is_from": "the Materials Project"}, {"formula": "NH4Br", "space_group": "P-43m", "share_of_atoms": 0.154, "formation_energy_eV_per_atom": -0.6, "structure_is_from": "the Materials Project"}, {"formula": "H2O", "space_group": "R-3", "share_of_atoms": 0.077, "formation_energy_eV_per_atom": -1.067, "structure_is_from": "the Materials Project"}], "energy_above_that_mixture_meV_per_atom": 236}, "measured": ["Measured at 173 K: a = 5.111 Å, b = 10.022 Å, c = 15.558 Å and β = 95.98° (Alapour et al., RSC Adv., 2015; COD 7222344). The relaxed volume is 4.5% smaller. In the measured cell, the relaxed fractional coordinates put every atom but H within 0.23 Å of its measured place, and every H within 0.39 Å. A measured place of H is often rough, above all where it was found with X-rays, which hardly see H and put it too near the atom that it is bonded to."], "notes_on_the_results": {"notes": ["DFT reaches this structure both by itself and after a learned potential has taken the relaxation's first steps. No distortion of lower symmetry was looked for, except any that an order of spins or orbitals brings, so the crystal may be unstable against one.", "The strongest bonds, judged by their lengths, form separate C₁₄H₁₈O₃NBrF₂ groups, and the shortest contact between those is H–O at 1.88 Å. Between atoms other than H it is O–N at 2.85 Å.", "No moments survive from a start with parallel spins.", "The band gap is direct, at the zone-boundary point k = (0, 0, 0.5). The valence bands are as high at the zone-boundary point k = (0.5, 0, 0), to within 0.01 eV. The conduction bands are as low at Γ, to within 0.01 eV. Here k is in the reciprocal axes of the conventional cell."]}, "run_times": {"relaxation_and_ground_state": ["The learned potential PET-MAD, first guess at the structure, which DFT may not use (78 atoms): 68 s on 4 vCPUs (AMD EPYC).", "r²SCAN+rVV10 single point, 2 runs (78 atoms, 16 k-points, spin-polarised): 38 to 40 s each on 16 vCPUs (Intel Xeon).", "r²SCAN+rVV10 relaxation, 3 runs (78 atoms): from 29 s (8 k-points, 10 steps) to 56 s (16 k-points, 14 steps) on 16 vCPUs, summing to 2.3 min.", "r²SCAN+rVV10 single point with band energies, 2 runs (78 atoms, 16 k-points): 19 s (bands at 15 k-points) and 33 s (bands at 44 k-points) on 16 vCPUs (AMD EPYC).", "Together these used 75 vCPU-minutes."]}}